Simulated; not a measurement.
{"formula": "Sr3Th3UN8", "space_group": "R-3m", "property": "relaxed structure and formation energy", "method": {"name": "r²SCAN", "program": "dft", "known_error": "On compounds of Pa to Cm in our tests, with or without rVV10, it missed over 50 measured formation enthalpies by 0.07 to 0.08 eV per atom and 147 volumes by 2.2% on average. Its competing phases and elements may have used any of our builds. Put on one zero, their energies agreed within 0.13 meV per atom in nine of ten, but about one magnetic run in fifty ended in another state."}, "notes": ["A learned potential took the relaxation's first steps, and DFT finished it. No distortion of lower symmetry was looked for, except any that an order of spins or orbitals brings, so the crystal may be unstable against one.", "The values with spin–orbit coupling rest on a further run, with no atom moved. All the others leave it out. With Pa to Cm we haven't tested the coupling's effect on the formation energy against measurement, and it can differ much between functionals and between programs.", "The hull is built from a list of measured and predicted phases of these elements, in the same method. Most of those were relaxed by a learned potential and then loosely by DFT, which in a few left the potential's cell as it was.", "In our tests the cohesive energies of Th to Cm missed by up to 1 eV per atom.", "A label such as N1 counts that element's sites, in the structure's order.", "The formation energy is relative to fcc Sr (ferromagnetic in r²SCAN, unlike the real metal; the moments lower that metal by about 8 meV per Sr atom), fcc Th, α-U and N₂ molecules.", "Our list of phases has no other structure of this formula, so none was compared.", "In our tests against measurement, r²SCAN bound U₂N₃ too strongly, by 0.12 to 0.15 eV per atom, though it had UN's formation energy right.", "Thorium and uranium have no stable isotopes, so this crystal is radioactive.", "The gap in r²SCAN is typically 20 to 30% too narrow, by our tests.", "With spin–orbit coupling a gap in r²SCAN is usually too narrow, so it needn't be nearer the real one than the gap without."], "structure": {"cell": {"a": 7.321, "c": 18.124}, "sites": [["Sr", "9d", 0.5, 0, 0.5], ["Th", "9e", 0.5, 0, 0], ["U", "3a", 0, 0, 0], ["N", "6c", 0, 0, 0.2623], ["N", "18h", 0.1502, 0.8498, 0.0619]], "relaxed_in": "r²SCAN", "before_relaxation": {"source": "a calculated one from the Alexandria database", "space_group": "R-3m", "cell": {"a": 7.342, "c": 18.199}, "sites": [["Sr", "9d", 0.5, 0, 0.5], ["Th", "9e", 0.5, 0, 0], ["U", "3a", 0, 0, 0], ["N", "6c", 0, 0, 0.2624], ["N", "18h", 0.1506, 0.8494, 0.0615]]}}, "values": {"formation_energy_eV_per_atom": -1.532, "energy_above_hull_meV_per_atom": 34, "cohesive_energy_eV_per_atom": 6.0, "band_gap_eV": 1.49, "gap_is_direct": false, "least_direct_gap_eV": 1.65, "density_g_per_cm3": 7.75, "volume_Å3_per_atom": 18.7, "magnetic_order": "none", "formation_energy_with_spin_orbit_eV_per_atom": -1.549, "band_gap_with_spin_orbit_eV": 1.09, "least_direct_gap_with_spin_orbit_eV": 1.28, "dimensions_of_bonding": 3, "is_polar": false, "nearest_neighbours_Å": {"U–N": 2.21, "Th–N": 2.47, "Sr–N": 2.73}, "neighbours": {"Sr": "6 N (2 at 2.73 and 4 at 2.77 Å) [SrN₆ octahedron, angles 73 to 107°]", "Th": "6 N (2 at 2.47 and 4 at 2.49 Å), 4 Th at 3.66 Å and 2 U at 3.66 Å [ThN₆ octahedron, angles 72 to 108°]", "U": "6 N at 2.21 Å and 6 Th at 3.66 Å [UN₆ octahedron, angles 83 to 97°]", "N1": "3 Th at 2.47 Å and 3 Sr at 2.73 Å", "N2": "1 U at 2.21 Å, 2 Th at 2.49 Å and 2 Sr at 2.77 Å"}, "shortest_distances_of_other_pairs_Å": {"Sr–Sr": 3.66, "Sr–Th": 3.69, "Sr–U": 3.69}, "lowest_mixture_of_other_formulas": [{"formula": "SrThN2", "space_group": "R-3m", "share_of_atoms": 0.4, "formation_energy_eV_per_atom": -1.535, "structure_is_by_analogy": true}, {"formula": "Th3UN6", "space_group": "R-3", "share_of_atoms": 0.333, "formation_energy_eV_per_atom": -1.826, "structure_is_from": "OQMD"}, {"formula": "Sr3UN4", "space_group": "P2/c", "share_of_atoms": 0.267, "formation_energy_eV_per_atom": -1.288, "structure_is_from": "Alexandria"}], "energy_above_that_mixture_meV_per_atom": 34}, "notes_on_the_results": {"notes": ["Through its 6 N, Sr shares edges with 4 Sr, 4 Th and 2 U, and corners with 6 Th. Through its 6 N, Th shares edges with 4 Sr, 4 Th and 2 U, and corners with 6 Sr. Through its 6 N, U shares edges with 6 Sr and 6 Th.", "No moments survive from a start with parallel spins.", "The band gap is indirect, from Γ to the zone-boundary point k = (0, 0.5, 1). The least direct gap lies at Γ. Here k is in the reciprocal axes of the conventional cell."]}, "run_times": {"relaxation_and_ground_state": ["The learned potential PET-OMat, first guess at the structure, which DFT may not use (15 atoms): 8 s on 4 vCPUs (Intel Xeon).", "r²SCAN single point, 3 runs (15 atoms): from 15 s (5×5×5 k-mesh) to 35 s (50 k-points, spin-polarised) on 4 vCPUs (Intel Xeon), summing to 65 s.", "r²SCAN relaxation (15 atoms, 50 k-points, 8 steps): 2.1 min on 4 vCPUs (Intel Xeon).", "r²SCAN single point with band energies, 2 runs (15 atoms, 50 k-points): 17 s (bands at 9 k-points) and 20 s (bands at 33 k-points) on 4 vCPUs (Intel Xeon).", "r²SCAN+SOC single point with band energies, 2 runs (15 atoms, 3×3×3 k-mesh): 10 s (with a search for the band edges over many further k-points) and 17 s (bands at 9 k-points) on 16 vCPUs (Intel Xeon).", "Together these used 23 vCPU-minutes."]}}